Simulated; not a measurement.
{"formula": "Sc2RuAg", "space_group": "P4/mmm", "property": "plasma frequency and Fermi velocity", "method": {"name": "r²SCAN", "program": "The DFT code and BoltzTraP2 26.3.1", "known_error": "In our tests on 28 metals, its plasma frequencies missed the measured ones by 13% in the median and were mostly too high, most of all in the magnets Fe and FeSn, at 1.7 and 2.6 times the measured."}, "notes": ["BoltzTraP2 interpolated the bands from 256 irreducible k-points. The sums over the Fermi surface are at 300 K, without spin–orbit coupling. The plasma frequency is Drude's, unscreened. All electrons are taken to have one mean free path λ, which isn't calculated. Correlations that make electrons heavier are left out."], "values": {"plasma_frequency_eV": 5.06, "rms_fermi_velocity_1e5_m_per_s": 6.03, "resistivity_times_mean_free_path_1e-16_ohm_m2": 12.3, "lowest_plasma_frequency_eV": 4.22, "highest_plasma_frequency_eV": 6.4, "resistivity_times_mean_free_path_along_best_axis_1e-16_ohm_m2": 7.82, "resistivity_times_mean_free_path_along_worst_axis_1e-16_ohm_m2": 17.2}, "structure": {"cell": {"a": 3.241, "c": 6.916}, "sites": [["Sc", "2g", 0, 0, 0.2217], ["Ru", "1c", 0.5, 0.5, 0], ["Ag", "1d", 0.5, 0.5, 0.5]], "relaxed_in": "r²SCAN", "starting_structure": "a calculated one from the Open Quantum Materials Database"}, "ground_state": {"method": "r²SCAN", "program": "dft", "energy_above_hull_meV_per_atom": 0, "magnetic_order": "none"}, "notes_on_the_results": {"notes": ["The plasma frequency is 4.22 eV in the ab plane and 6.40 along c, with a root mean square of 5.06. On their own k-mesh, these sums have 0.49 states per eV and atom at the Fermi level.", "The resistivity times λ is 17.2 × 10⁻¹⁶ Ω m² in the ab plane and 7.82 along c, with a harmonic mean of 12.3."]}, "run_times": {"this_property": ["r²SCAN single point with band energies, 3 runs (4 atoms, 576 k-points): from 11 s (bands at 105 k-points) to 14 s (bands at 320 k-points) on 4 vCPUs (AMD EPYC), summing to 38 s.", "BoltzTraP2, band interpolation and Boltzmann transport, 2 runs (4 atoms, 4 bands): 10 s (256 irreducible k-points) and 11 s (105 irreducible k-points) on 4 vCPUs (AMD EPYC).", "Together these used 3.9 vCPU-minutes."]}}